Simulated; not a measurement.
{"formula": "V3AlC2", "space_group": "P6_3/mmc", "property": "surface energy and work function", "of": {"face": "(0 0 0 1)", "terminations": ["Al, with V at 2.16 Å beneath it as cut", "V, with C at 1.07 Å beneath it as cut"]}, "method": {"name": "r²SCAN on a slab", "program": "dft", "known_error": "In our r²SCAN tests, work functions were 0.2 eV too low on average and up to 0.7 (37 faces of 16 crystals), and five elements' mean surface energies within 21% of measurement; compounds' are untested."}, "notes": ["The surface stress is rough: in our test on one face of a metal, it went from 0.8 to 1.9 N/m with the mesh and the thickness.", "The cut breaks 41.0 V–Al (2.74 Å) bonds per nm², for the two new faces together.", "The slab's two sides differ, so its energy and stress are their means, and any pair of numbers is in the order of the terminations.", "The slab is bare and stoichiometric. A learned potential (PET-OMat) chose its cut and starting positions, from which r²SCAN relaxed it, with its middle held. A reconstruction may have been missed, and no other thickness was tried."], "values": {"mean_surface_energy_J_per_m2": 2.42, "work_function_eV": [4.26, 4.65], "mean_tensile_surface_stress_averaged_over_directions_N_per_m": 0.4, "outer_atoms_move_out_from_slab_middle_A": [{"Al": -0.01}, {"V": -0.07}]}, "structure": {"cell": {"a": 2.905, "c": 17.859}, "sites": [["V", "2a", 0, 0, 0], ["V", "4f", "1/3", "2/3", 0.129], ["Al", "2b", 0, 0, 0.25], ["C", "4f", "1/3", "2/3", 0.5692]], "relaxed_in": "r²SCAN", "starting_structure": "a calculated one from the Open Quantum Materials Database", "slab": {"atoms": 12, "thickness_A": 17.9, "surface_cell": {"a": 2.91, "b": 2.91, "gamma": 120.0}}}, "ground_state": {"method": "r²SCAN", "program": "dft", "energy_above_hull_meV_per_atom": 4, "magnetic_order": "none"}, "run_times": {"this_property": ["The learned potential PET-OMat, first guess at the structure, which DFT may not use (12 atoms): 8 s on 4 vCPUs (Intel Xeon).", "The learned potential PET-OMat, screening and relaxations of candidate slabs, 4 runs: from 36 s (at most 112 atoms, 1 face) to 3.3 min (at most 112 atoms, 13 faces) on 16 vCPUs, summing to 5.7 min.", "r²SCAN relaxation in a fixed cell, 2 runs (60 atoms, cell with vacuum, 5 steps): 48 s (39 k-points) and 1.8 min (26 k-points) on 16 vCPUs (AMD EPYC).", "r²SCAN relaxation in a fixed cell (12 atoms, 169 k-points, cell with vacuum, 5 steps): 18 s on 4 vCPUs (Intel Xeon 6975P-C).", "r²SCAN single point, 3 runs: from 31 s (12 atoms, 1,976 k-points) to 1.9 min (60 atoms, 57 k-points, cell with vacuum) on 16 vCPUs (AMD EPYC), summing to 3.4 min.", "r²SCAN single point, 3 runs (12 atoms): from 13 s (1,444 k-points) to 63 s (1,539 k-points) on 4 vCPUs, summing to 91 s.", "Together these used 3.3 vCPU-hours.", "These runs were for 3 cuts of its faces together."]}}